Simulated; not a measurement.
{"formula": "MgZrIrCu", "space_group": "F-43m", "property": "relaxed structure and formation energy", "method": {"name": "r²SCAN", "program": "dft", "known_error": "On alloys and other crystals with few anions or none in our tests, it missed measured formation enthalpies by 0.05 eV per atom and volumes by 1.5% on average. Its competing phases and elements may have used any of our builds. Put on one zero, their energies agreed within 0.13 meV per atom in nine of ten, but about one magnetic run in fifty ended in another state."}, "notes": ["A learned potential took the relaxation's first steps, and DFT finished it. No distortion of lower symmetry was looked for, except any that an order of spins or orbitals brings, so the crystal may be unstable against one.", "The values with spin–orbit coupling rest on a further run, with no atom moved. All the others leave it out.", "The hull is built from a list of measured and predicted phases of these elements, in the same method. Most of those were relaxed by a learned potential and then loosely by DFT, which in a few left the potential's cell as it was.", "In our tests the cohesive energies of 22 transition metals missed by 0.4 eV per atom on average, and a compound carries its elements' errors in proportion.", "The states at the Fermi level are averaged over about 0.1 eV.", "The formation energy is relative to hcp Mg, ω-Zr (lower in r²SCAN than its usual form), fcc Ir and fcc Cu.", "Our list of phases has no other structure of this formula, so none was compared."], "values": {"formation_energy_eV_per_atom": -0.497, "energy_above_hull_meV_per_atom": 50, "cohesive_energy_eV_per_atom": 5.1, "band_gap_eV": 0.0, "states_at_fermi_level_per_eV_per_atom": 0.61, "unenhanced_sommerfeld_coefficient_mJ_per_K2_per_mol_of_atoms": 1.43, "density_g_per_cm3": 9.47, "volume_Å3_per_atom": 16.28, "magnetic_order": "none", "formation_energy_with_spin_orbit_eV_per_atom": -0.49, "band_gap_with_spin_orbit_eV": 0.0, "states_at_fermi_level_with_spin_orbit_per_eV_per_atom": 0.58, "dimensions_of_bonding": 3, "is_polar": false, "nearest_neighbours_Å": {"Mg–Cu": 2.77, "Mg–Ir": 2.77, "Zr–Ir": 2.77}, "neighbours": {"Mg": "4 Ir at 2.77 Å, 4 Cu at 2.77 Å and 6 Zr at 3.19 Å", "Zr": "4 Ir at 2.77 Å, 4 Cu at 2.77 Å and 6 Mg at 3.19 Å", "Ir": "4 Mg at 2.77 Å, 4 Zr at 2.77 Å and 6 Cu at 3.19 Å", "Cu": "4 Mg at 2.77 Å, 4 Zr at 2.77 Å and 6 Ir at 3.19 Å"}, "lowest_mixture_of_other_formulas": [{"formula": "MgCu2", "space_group": "Fd-3m", "share_of_atoms": 0.375, "formation_energy_eV_per_atom": -0.126, "structure_is_from": "the Materials Project"}, {"formula": "MgZrIr", "space_group": "Pnma", "share_of_atoms": 0.375, "formation_energy_eV_per_atom": -0.685, "structure_is_by_analogy": true}, {"formula": "ZrIr", "space_group": "Cmcm", "share_of_atoms": 0.25, "formation_energy_eV_per_atom": -0.972, "structure_is_from": "the Materials Project"}], "energy_above_that_mixture_meV_per_atom": 50}, "structure": {"cell": {"a": 6.386}, "sites": [["Mg", "4a", 0, 0, 0], ["Zr", "4b", 0.5, 0.5, 0.5], ["Ir", "4c", 0.25, 0.25, 0.25], ["Cu", "4d", 0.75, 0.75, 0.75]], "relaxed_in": "r²SCAN", "before_relaxation": {"source": "a calculated one from the Alexandria database", "space_group": "F-43m", "cell": {"a": 6.437}, "sites": [["Mg", "4a", 0, 0, 0], ["Zr", "4b", 0.5, 0.5, 0.5], ["Ir", "4c", 0.25, 0.25, 0.25], ["Cu", "4d", 0.75, 0.75, 0.75]]}}, "notes_on_the_results": {"notes": ["No lower state came from starting with parallel or opposed spins."]}, "run_times": {"relaxation_and_ground_state": ["The learned potential PET-MAD, first guess at the structure, which DFT may not use (4 atoms): 15 s on 4 vCPUs (AMD EPYC).", "r²SCAN single point, 7 runs: from 5 s (4 atoms, 5×5×5 k-mesh, spin-polarised) to 17 s (8 atoms, 256 k-points, spin-polarised, light settings) on 4 vCPUs (AMD EPYC), summing to 63 s.", "r²SCAN relaxation, 2 runs (4 atoms, 4 steps): 7 s (8×8×8 k-mesh) and 14 s (15×15×15 k-mesh) on 4 vCPUs (AMD EPYC).", "r²SCAN single point with band energies (4 atoms, 9×9×9 k-mesh, bands at 132 k-points): 10 s on 4 vCPUs (AMD EPYC).", "r²SCAN single point with density of states (4 atoms, 13×13×13 k-mesh): 12 s on 4 vCPUs (AMD EPYC).", "r²SCAN+SOC single point with density of states (4 atoms, 13×13×13 k-mesh): 24 s on 16 vCPUs (AMD EPYC).", "Together these used 14 vCPU-minutes."]}}